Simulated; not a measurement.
{"formula": "Cs2UO2(P2O7)", "space_group": "Pmmn", "property": "point defect", "of": {"defect": "Cs vacancy", "site": ["Cs", "4f", 0.5719, 0.25, 0.4926]}, "method": {"name": "HSE06 supercell at one k-point, with the atoms held where r²SCAN left them after a search in PBEsol, and corrected for its size", "program": "VASP 6.6.1, with our DFT code for the band gap and the permittivities, and pydefect 0.10.1 for the correction", "known_error": "This sort of defect wasn't checked systematically, but donors' levels deeper than 0.1 eV were 0.3 eV from measured ones on average, and anion vacancies' 0.5 eV; it binds localised holes less deeply than our study in r²SCAN, by up to 2 eV in the widest gaps."}, "notes": ["The remaining notes are on the crystal's structure and ground state.", "Where empty 5f levels set the gap, that in r²SCAN can be far narrower than a hybrid functional's, and we haven't tested it against measurement.", "With spin–orbit coupling a gap in r²SCAN is usually too narrow, so it needn't be nearer the real one than the gap without."], "caution": "Some of these results are doubtful; see the notes after them.", "values": {"host_band_gap_eV": 4.35, "stable_charges": [0, -1], "further_charges_may_be_stable": true, "transition_levels": [{"charges": "0/-1", "above_valence_band_eV": 0.67, "below_conduction_band_eV": 3.68}]}, "structure": {"origin_choice": 2, "cell": {"a": 12.691, "b": 12.835, "c": 6.192}, "sites": [["Cs", "4e", 0.25, 0.0737, 0.4832], ["Cs", "4f", 0.5719, 0.25, 0.4926], ["U", "4c", 0, 0, 0], ["P", "4e", 0.25, 0.6328, 0.9938], ["P", "4f", 0.1313, 0.25, 0.9879], ["O", "2a", 0.25, 0.25, 0.0862], ["O", "2b", 0.25, 0.75, 0.0909], ["O", "4e", 0.25, 0.6331, 0.754], ["O", "4f", 0.1325, 0.25, 0.7483], ["O", "8g", 0.0453, 0.0118, 0.7274], ["O", "8g", 0.0811, 0.1535, 0.0942], ["O", "8g", 0.1515, 0.5849, 0.1004]], "relaxed_in": "r²SCAN", "starting_structure": "a calculated one from the Materials Project"}, "ground_state": {"method": "r²SCAN", "program": "our DFT code", "energy_above_hull_meV_per_atom": 0, "magnetic_order": "none"}, "notes_on_the_results": {"notes": ["Charges from +1 to −1 were calculated, in a supercell of 112 atoms whose images lie 12.4 Å apart. There, at one mean-value k-point, away from Γ, VASP relaxed seven defect structures with PBEsol, and then, with r²SCAN, the best at each charge that the defect held. A relaxation stops, often at its first step in the second functional, once it is predicted to gain under 4 meV more in the first or 8 meV in the second, and that gain is counted. One that runs out of steps may have up to 50 meV left. The size correction (after Kumagai and Oba) uses a static permittivity of 5.4 to 9.0 by axis. Of two sites it is on the one that is lowest at a charge of −1, by 0.04 eV in PBEsol. Its other charges were started only there, and on another site its levels may differ.", "VASP then ran HSE06 on two of the defect's structures and on the perfect cell, with the atoms held. Those are the states that were stable in r²SCAN or might become so, and the hybrid hasn't tested any other charge. The valence-band top is the perfect cell's highest level, moved by r²SCAN's step from its k-point to the true top, and the gap of 4.4 eV is HSE06's by our DFT code. These values leave out spin–orbit coupling, which narrows the ground state's gap by 0.21 eV.", "As the Fermi level rises through the gap, the defect's charge goes from 0 to −1. (0/−1) lies 0.67 eV above the valence-band top and 3.68 eV below the conduction-band bottom. No positive state was found to be stable in the gap (but no starting structure put a second hole into the first one's distortion).", "Counting from the valence-band top, the study from r²SCAN's energies, in the same gap, has (0/−1) at 1.59 eV. That study's energy at a charge of 0 isn't plain r²SCAN's, whose self-interaction tends to spread a carrier. The trapped hole's energy is taken from its orbital, as calculated in the same structure without that carrier.", "At a charge of −1, its 12 nearest O (at first 3.04 to 3.70 Å away) move about 0.05 Å outwards. At a charge of 0, with one unpaired electron and 70% of the atoms' spin on one O, its 12 nearest O (at first 3.04 to 3.70 Å away) move by up to 0.2 Å outwards.", "With self-interaction taken out, the study in r²SCAN traps a hole 1.59 eV from the valence-band top, at a charge of 0. Methods can differ by half an eV or more on such a carrier, even on one structure.", "Much of the conduction-band bottom lies on U, whose 5f levels r²SCAN misplaces, so the defect's levels are less sure than usual.", "HSE06 often makes so wide a gap too narrow, by a few tenths of an eV or, in the widest, by over 2 eV, so levels may lie further from one edge or both than is given, and one just inside the true gap may be missed.", "The remaining notes are on the crystal's structure and ground state.", "The ground state's band edges weren't searched for again with spin–orbit coupling, so its gap with that may be too wide."]}, "run_times": {"this_property": ["Our DFT code, r²SCAN single point (56 atoms, 12 k-points): 32 s on 4 vCPUs (AMD EPYC).", "Our DFT code, HSE06 single point with band energies (56 atoms, 6 k-points, bands at 1 k-point): 3.2 min on 32 vCPUs (AMD EPYC).", "Our DFT code, r²SCAN single point with band energies (56 atoms, 45 k-points, bands at 4 k-points): 20 s on 16 vCPUs (AMD EPYC).", "Our DFT code, r²SCAN DFPT Γ-point phonons, permittivity and Born charges with their ground state (56 atoms, 24 k-points, 96-point k-mesh for the field's response in a reduced basis): 73 min on 32 vCPUs (AMD EPYC).", "pydefect, finite-size charge corrections, 17 runs: 2 to 7 s each on 4 vCPUs (AMD EPYC), summing to 57 s.", "Its runs, timed or not, include those on the perfect crystal, and the semilocal search for the defect's structures."]}}